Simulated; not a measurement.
{"formula": "YAgCr2O8", "space_group": "I-4", "property": "elastic stiffness", "method": {"name": "r²SCAN, from the stresses under strains of about 1% with the atoms relaxed, at 0 K", "program": "dft", "known_error": "In our tests of r²SCAN on semiconductors and insulators without moments, the bulk modulus was typically 6% from the measured one (167 crystals), and the shear modulus 4%, mostly too high (57)."}, "notes": ["The constants are the independent ones, in Voigt's notation, with x along a and y in the plane of a and b.", "The first three moduli are a polycrystal's, as Hill's means of Reuss's and Voigt's bounds, and they give the sound speeds and the Debye temperature. The hydrostatic bulk modulus is a single crystal's, in the limit of zero pressure. The minimum conductivity is Cahill's estimate of what vibrations alone would carry in the same solid fully disordered, at high temperature, and isn't the crystal's.", "An elastically stable crystal can still have unstable vibrations.", "The remaining notes are on the crystal's structure and ground state.", "The gap in r²SCAN is typically 20 to 30% too narrow, by our tests."], "structure": {"cell": {"a": 5.024, "c": 11.407}, "sites": [["Ag", "2a", 0, 0, 0], ["Y", "2c", 0, 0.5, 0.25], ["Cr", "2b", 0, 0, 0.5], ["Cr", "2d", 0, 0.5, 0.75], ["O", "8g", 0.12, 0.2427, 0.4178], ["O", "8g", 0.1363, 0.7453, 0.8254]], "relaxed_in": "r²SCAN", "starting_structure": "a calculated one, made by putting other elements into a structure from the Materials Project or the Crystallography Open Database and relaxing it with the learned potential PET-OMat"}, "values": {"bulk_modulus_GPa": 105, "shear_modulus_GPa": 40.1, "young_modulus_GPa": 107, "poisson_ratio": 0.33, "elastically_stable": true, "elastic_constants_GPa": {"C11": 163, "C12": 79.1, "C13": 77.7, "C33": 149, "C44": 38.0, "C66": 47.4, "C16": 11.2}, "density_g_per_cm3": 4.94, "hydrostatic_bulk_modulus_GPa": 105, "bulk_modulus_bounds_GPa": [105, 105], "shear_modulus_bounds_GPa": [39.5, 40.8], "universal_anisotropy_index": 0.16, "bulk_over_shear_modulus": 2.61, "young_moduli_along_x_y_z_GPa": [106, 106, 99.0], "linear_compressibilities_along_x_y_z_per_TPa": [2.96, 2.96, 3.63], "longitudinal_sound_speed_km_per_s": 5.66, "transverse_sound_speed_km_per_s": 2.85, "mean_sound_speed_km_per_s": 3.19, "debye_temperature_K": 415, "minimum_lattice_thermal_conductivity_W_per_m_K": 1.2}, "ground_state": {"method": "r²SCAN", "program": "dft", "energy_above_hull_meV_per_atom": 7, "magnetic_order": "none"}, "run_times": {"this_property": ["r²SCAN relaxation in a fixed cell for the elastic constants, 4 runs (12 atoms, 128 k-points): from 15 s (5 steps) to 22 s (6 steps) on 16 vCPUs (AMD EPYC), summing to 73 s.", "r²SCAN relaxation in a fixed cell for the elastic constants (12 atoms, 128 k-points, 2 steps): 16 s on 4 vCPUs (AMD EPYC).", "Together these used 21 vCPU-minutes."]}}